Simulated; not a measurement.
{"formula": "Ni3Pt4In", "space_group": "Pmma", "property": "magnetic ground state among collinear orders", "method": {"name": "r²SCAN", "program": "dft", "known_error": "On metals of V to Ni other than oxides and halides in our tests, it told rightly whether a magnet has a net moment or is an antiferromagnet in 82 of 96, made strong magnets' net moments 14% too large on average, and gave moments to 13 of 22 that have no magnetic order. Its competing phases and elements may have used any of our builds. Put on one zero, their energies agreed within 0.13 meV per atom in nine of ten, but about one magnetic run in fifty ended in another state."}, "notes": ["The moments are spins alone, and a site's is that within a sphere whose radius is about 0.4 of its atom's shortest bond.", "A label such as Ni1 counts that element's sites, in the structure's order.", "The values with spin–orbit coupling rest on a further run, with no atom moved and the spins started along c. All the others leave it out.", "Moments that are too large can reverse the polarisation's sign, as they do in iron.", "In our tests r²SCAN made most magnetic metals' net moments too large, a few by over half. A weak moment can be several times too large, and even a large one may not be real."], "caution": "Some of these results are doubtful; see the notes after them.", "values": {"magnetic_order": "ferromagnetic", "kind_of_order_is_decided_in_this_method": true, "net_moment_μB_per_formula_unit": 3.57, "magnetisation_T": 0.36, "site_moments_μB": {"Ni1": 0.96, "Ni2": 0.99, "Ni3": 0.96, "Pt1": 0.22, "Pt2": 0.24}, "spin_polarisation_at_fermi_level_percent": -51, "with_spin_orbit": {"sizes_of_spin_moments_μB": {"Ni": 0.92, "Pt": 0.21}, "net_spin_moment_μB_per_formula_unit": 3.33}, "without_it_on_the_same_k_points": {"sizes_of_spin_moments_μB": {"Ni": 0.94, "Pt": 0.22}, "net_spin_moment_μB_per_formula_unit": 3.39}, "list_of_orders": [{"order": "parallel spins", "energy_meV_per_magnetic_atom": 0}, {"order": "spins opposed in none of the Ni1–Ni2 pairs at 2.78 Å, none of the Ni2–Ni3 pairs at 2.80 Å, all of the Ni1–Ni2 pairs at 3.67 Å and all of the Ni3–Ni3 pairs at 4.53 Å", "energy_meV_per_magnetic_atom": 27}, {"order": "spins opposed in all of the Ni1–Ni2 pairs at 2.78 Å, all of the Ni2–Ni3 pairs at 2.80 Å, all of the Ni1–Ni2 pairs at 3.67 Å and none of the Ni3–Ni3 pairs at 4.53 Å", "energy_meV_per_magnetic_atom": 29}]}, "structure": {"cell": {"a": 8.843, "b": 5.605, "c": 4.614}, "sites": [["Ni", "2a", 0, 0, 0], ["Ni", "2e", 0.25, 0, 0.3648], ["Ni", "2f", 0.25, 0.5, 0.3913], ["Pt", "4h", 0, 0.2426, 0.5], ["Pt", "4k", 0.25, 0.2369, 0.8693], ["In", "2b", 0, 0.5, 0]], "relaxed_in": "r²SCAN", "starting_structure": "a calculated one from the Alexandria database"}, "ground_state": {"method": "r²SCAN", "program": "dft", "energy_above_hull_meV_per_atom": 75}, "notes_on_the_results": {"notes": ["By their coarse meshes of k-points, the list's energies can be several meV off.", "The polarisation is averaged over about 0.1 eV, and is negative since it favours the minority spin.", "This is the lowest state found from 26 collinear starts. The list's distances and energies, per Ni, are from rougher runs with fewer k-points, on the structure relaxed from parallel spins. With the two compared states relaxed and with the full k-points, the best other state lies 25 meV per Ni higher. The list leaves out further states, from +30 up."]}}